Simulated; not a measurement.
{"formula": "FeNi3", "space_group": "Pm-3m", "property": "dilute substitutional solute", "of": {"solute": "Rh"}, "method": {"name": "r²SCAN supercell, relaxed in a fixed cell and corrected for its strain", "program": "dft", "known_error": "In pure non-magnetic metals, plain r²SCAN missed 22 measured heats of solution by 0.13 eV on average and up to 0.5, 32 changes of volume by 0.6 Å³ and up to 3.8, with transition metals' the worst, and 18 bindings with a vacancy by 0.07 eV and up to 0.2, and all three heats at saturation were 0.3 to 0.7 eV too high; no compound was checked; no magnet was checked in this functional."}, "notes": ["Those differ slightly, which adds to the error of any difference between the runs, and can by itself fail a check.", "One atom of Rh took the place of one of Ni or Fe in a ferromagnetic supercell of 64 atoms that repeats every 9.9 Å, and the atoms were relaxed in the fixed cell. Each of two unlike sites was calculated.", "No site between the atoms was calculated. Each relaxation kept its starting symmetry, so a lower form with less would have been missed. Zero-point motion and the entropy of vibrations are left out.", "The remaining notes are on the crystal's structure and ground state.", "r²SCAN can give a metal moments that are too large, or that the real one lacks, and can choose the wrong order."], "values": {"replaces": "Ni", "heat_of_solution_from_its_element_eV": -0.12, "chemical_potential_of_the_replaced_atom_for_that_heat_from_its_element_eV": -0.16, "heat_of_solution_at_saturation_eV": 0.08, "change_of_volume_Å3_per_solute_atom": 4.5, "solute_moment_μB": 0.7}, "structure": {"cell": {"a": 3.514}, "sites": [["Fe", "1a", 0, 0, 0], ["Ni", "3c", 0, 0.5, 0.5]], "relaxed_in": "r²SCAN", "starting_structure": "a measured one from the Crystallography Open Database"}, "ground_state": {"method": "r²SCAN", "program": "dft", "energy_above_hull_meV_per_atom": 0, "magnetic_order": "ferromagnetic"}, "notes_on_the_results": {"notes": ["Its heat of solution on Ni is −0.12 eV, counted from fcc Rh (space group Fm-3m), so dissolving it gives off heat. That is for the growth of the host that favours the solute most, with a chemical potential, counted from the element at 0 K, of −0.16 eV for Ni, in equilibrium with solid FeNi from the Materials Project. It would be 0.37 eV on Fe, in the growth that favours each. At saturation the heat on Ni is 0.08 eV, with chemical potentials, counted from the elements at 0 K, of −0.05 eV for Rh and 0.00 eV for Ni, in equilibrium with solid Fe₂Ni₅Rh from Alexandria. The higher that is, the less dissolves.", "Relaxing moves the nearest atoms: 4 Fe by 0.03 Å outwards on average; 8 Ni by 0.04 Å outwards on average. By the cell's stress and the host's bulk modulus, each atom of Rh would swell the crystal by 4.5 Å³, or 41% of a mean atom's volume. For the fixed cell's strain, 0.01 eV has been taken off its energy there. The Rh has a moment of 0.70 μB, along the host's. It changes the crystal's net moment by +0.06 μB."]}, "run_times": {"this_property": ["Choice of a supercell: 2 s on 16 vCPUs (Intel Xeon).", "r²SCAN single point, 3 runs (4 atoms, 3,456 k-points, spin-polarised): 9 to 12 s each on 4 vCPUs (AMD EPYC), summing to 31 s.", "r²SCAN single point, 4 runs (64 atoms, spin-polarised): from 37 s (3×3×3 k-mesh) to 4.5 min (6×6×6 k-mesh) on 16 vCPUs (AMD EPYC), summing to 7.8 min.", "r²SCAN relaxation in a fixed cell, 4 runs (64 atoms, 3×3×3 k-mesh, spin-polarised, 4 steps): 44 s to 3.3 min each on 16 vCPUs, summing to 6.0 min.", "r²SCAN single point, 2 runs (64 atoms, 3×3×3 k-mesh, spin-polarised): 2.1 to 3.0 min each on 16 vCPUs (AMD EPYC).", "Together these used 5.1 vCPU-hours.", "Its runs, timed or not, include those on the perfect crystal, but not any shared ones behind its elements' energies and its competing phases."]}}